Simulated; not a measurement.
{"formula": "PbBiO2I", "space_group": "Cmcm", "property": "relaxed structure and formation energy", "method": {"name": "r²SCAN", "program": "dft", "known_error": "On oxides and halides in our tests, it missed measured formation enthalpies by 0.07 eV per atom and volumes by 1% on average. Its competing phases and elements may have used any of our builds. Put on one zero, their energies agreed within 0.13 meV per atom in nine of ten, but about one magnetic run in fifty ended in another state."}, "notes": ["A learned potential took the relaxation's first steps, and DFT finished it. No distortion of lower symmetry was looked for, except any that an order of spins or orbitals brings, so the crystal may be unstable against one.", "The values with spin–orbit coupling rest on a further run, with no atom moved. All the others leave it out. In our tests on four compounds of Pb, formation energies lay 0.12 eV per atom below measured enthalpies on average without the coupling, and 0.03 below with it.", "The hull is built from a list of measured and predicted phases of these elements, in the same method. Most of those were relaxed by a learned potential and then loosely by DFT, which in a few left the potential's cell as it was.", "Without spin–orbit coupling, which lowers free atoms of Tl, Pb, Bi and Po, the cohesive energy is too high.", "With spin–orbit coupling a gap in r²SCAN is usually too narrow, so it needn't be nearer the real one than the gap without."], "structure": {"cell": {"a": 5.813, "b": 13.719, "c": 5.733}, "sites": [["Pb", "4c", 0, 0.0933, 0.25], ["Bi", "4c", 0, 0.4221, 0.25], ["O", "8e", 0.2665, 0, 0], ["I", "4c", 0, 0.7547, 0.25]], "relaxed_in": "r²SCAN", "before_relaxation": {"source": "a calculated one from the Alexandria database", "space_group": "Cmcm", "cell": {"a": 5.869, "b": 13.864, "c": 5.784}, "sites": [["Pb", "4c", 0, 0.0939, 0.25], ["Bi", "4c", 0, 0.422, 0.25], ["O", "8e", 0.2653, 0, 0], ["I", "4c", 0, 0.7552, 0.25]]}}, "values": {"formation_energy_eV_per_atom": -1.224, "energy_above_hull_meV_per_atom": 0, "cohesive_energy_eV_per_atom": 3.63, "band_gap_eV": 2.41, "gap_is_direct": false, "least_direct_gap_eV": 2.87, "density_g_per_cm3": 8.35, "volume_Å3_per_atom": 22.86, "magnetic_order": "none", "formation_energy_with_spin_orbit_eV_per_atom": -1.074, "band_gap_with_spin_orbit_eV": 2.07, "least_direct_gap_with_spin_orbit_eV": 2.33, "dimensions_of_bonding": 3, "is_polar": false, "nearest_neighbours_Å": {"Bi–O": 2.25, "Pb–O": 2.47, "Pb–I": 3.55}, "neighbours": {"Pb": "4 O at 2.47 Å and 4 I (2 at 3.55 and 2 at 3.65 Å) [PbO₄I₄ square antiprism]", "Bi": "4 O at 2.25 Å, 2 Bi at 3.58 Å, 4 I (2 at 3.70 and 2 at 3.75 Å) and 2 Pb at 3.74 Å", "O": "2 Bi at 2.25 Å and 2 Pb at 2.47 Å", "I": "4 Pb (2 at 3.55 and 2 at 3.65 Å) and 4 Bi (2 at 3.70 and 2 at 3.75 Å)"}, "shortest_distances_of_other_pairs_Å": {"Pb–Pb": 3.84}, "lowest_mixture_of_other_formulas": [{"formula": "Bi3O4I", "space_group": "Pna2_1", "share_of_atoms": 0.533, "formation_energy_eV_per_atom": -1.241, "structure_is_by_analogy": true}, {"formula": "Pb3O2I2", "space_group": "Pnma", "share_of_atoms": 0.467, "formation_energy_eV_per_atom": -1.101, "structure_is_from": "the Materials Project"}], "energy_above_that_mixture_meV_per_atom": -49}, "measured": ["Measured on PbBiO2I (alloy, I4/mmm): band gap 2.34 eV (optical absorption).", "Measured on PbBiO2I (I4/mmm): band gap 1.9 eV.", "Measured on PbBiO2I (I4/mmm): optical gap 1.92 eV (powder, diffuse reflectance)."], "notes_on_the_results": {"notes": ["Through its 4 O and 4 I, Pb shares faces with 5 Bi, edges with 6 Pb and 2 Bi, and corners with 4 Pb and 4 Bi. Through its 4 O and 4 I, Bi shares faces with 5 Pb, edges with 2 Pb and 6 Bi, and corners with 4 Pb and 4 Bi.", "The formation energy is relative to fcc Pb, rhombohedral Bi, O₂ molecules and solid I₂.", "Another structure of this formula, one from the Materials Project in space group I4mm, lies 17 meV per atom above the crystal.", "The relaxed crystal is itself among the listed phases, one from our own calculations.", "No moments survive from a start with parallel spins.", "The band gap is indirect, from a point near k = (0.18, 1, 0.38) to Γ. The least direct gap lies at Γ. Here k is in the reciprocal axes of the conventional cell.", "Without spin–orbit coupling, a wide gap in r²SCAN of an oxide of Bi is typically within about 10% of the measured edge of absorption."]}, "run_times": {"relaxation_and_ground_state": ["The learned potential PET-MAD, first guess at the structure, which DFT may not use (10 atoms): 11 s on 4 vCPUs (AMD EPYC).", "r²SCAN single point, 2 runs (10 atoms, 36 k-points): 10 s and 13 s (spin-polarised) on 4 vCPUs (Intel Xeon).", "r²SCAN relaxation (10 atoms, 36 k-points, 7 steps): 15 s on 4 vCPUs (Intel Xeon).", "r²SCAN relaxation (10 atoms, 200 k-points, 2 steps): 5 s on 16 vCPUs (AMD EPYC).", "r²SCAN single point with band energies, 3 runs (10 atoms, 36 k-points): from 11 s (bands at 7 k-points) to 25 s (bands at 73 k-points) on 4 vCPUs (Intel Xeon), summing to 52 s.", "r²SCAN+SOC single point with band energies, 2 runs (10 atoms, 36 k-points): 5 s (bands at 11 k-points) and 13 s (with a search for the band edges over many further k-points) on 16 vCPUs.", "Together these used 13 vCPU-minutes."]}}